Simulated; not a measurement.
{"formula": "CdS", "space_group": "P6_3mc", "property": "point defect", "of": {"defect": "S on Cd's site"}, "method": {"name": "DD-RSH-CAM supercell at one k-point, with the atoms relaxed from where r²SCAN+rVV10 left them after a search in PBEsol, and corrected for its size, with r²SCAN+rVV10's changes of energy in a larger supercell of 96 atoms", "program": "VASP 6.6.1, with our DFT code for the band gap and the permittivities, and pydefect 0.10.1 for the correction", "known_error": "This sort of defect wasn't checked systematically, but donors' levels deeper than 0.1 eV were 0.4 eV from measured ones on average, and anion vacancies' 0.2 eV; those tests had no larger supercell and no relaxation in the hybrid."}, "notes": ["Charges from +4 to −2 were calculated, in a supercell of 48 atoms whose images lie 10.7 Å apart. There, at one mean-value k-point, away from Γ, VASP relaxed 25 defect structures with PBEsol, and then, with r²SCAN+rVV10, the best at each charge that the defect held. A relaxation stops, often at its first step in the second functional, once it is predicted to gain under 4 meV more in the first or 8 meV in the second, and that gain is counted. One that runs out of steps may have up to 50 meV left. The size correction (after Kumagai and Oba) uses a static permittivity of 8.5 to 9.1 by axis.", "The remaining notes are on the crystal's structure and ground state.", "The gap in r²SCAN+rVV10 is typically 20 to 30% too narrow, by our tests."], "caution": "Some of these results are doubtful; see the notes after them.", "structure": {"cell": {"a": 4.145, "c": 6.733}, "sites": [["Cd", "2b", "1/3", "2/3", 0], ["S", "2b", "1/3", "2/3", 0.377]], "relaxed_in": "r²SCAN+rVV10", "starting_structure": "a measured one from the Crystallography Open Database"}, "values": {"host_band_gap_eV": 2.82, "stable_charges": [3, 2, 1, 0, -2], "further_charges_may_be_stable": true, "transition_levels": [{"charges": "+3/+2", "above_valence_band_eV": 0.07, "below_conduction_band_eV": 2.75}, {"charges": "+2/+1", "above_valence_band_eV": 0.79, "below_conduction_band_eV": 2.03}, {"charges": "+1/0", "above_valence_band_eV": 1.08, "below_conduction_band_eV": 1.74}, {"charges": "0/-2", "above_valence_band_eV": 2.38, "below_conduction_band_eV": 0.44}], "capture_of_a_carrier": {"charge_before": 1, "captures": "electron", "zero_phonon_line_eV": 1.74, "relaxation_energy_eV": 0.58, "mean_phonon_energy_meV": 24, "huang_rhys_factor": null, "classical_barrier_to_nonradiative_capture_eV": 0.59, "emission_peak_if_radiative_eV": 1.16, "emission_width_at_300_K_eV": 0.42}}, "ground_state": {"method": "r²SCAN+rVV10", "program": "our DFT code", "energy_above_hull_meV_per_atom": 0, "magnetic_order": "none"}, "notes_on_the_results": {"notes": ["VASP then relaxed the perfect cell and six of the defect's structures in DD-RSH-CAM, on the same lattice but without dispersion forces. The perfect cell's atoms hardly moved. The valence-band top is the perfect cell's highest level, moved by r²SCAN's step from its k-point to the true top, and the gap of 2.8 eV is DD-RSH-CAM's by our DFT code. DD-RSH-CAM's share of exact exchange falls from 100% at short range to 18% at long range, which is the inverse of the crystal's electronic permittivity, and is half way between at 0.4 Å.", "With r²SCAN+rVV10, VASP also relaxed the states that are stable or nearly so in a larger supercell, of 96 atoms whose images lie 13.5 Å apart, and corrected them likewise. That changed their energies by +0.07 eV at +2, 0.00 eV at +1, −0.02 eV at 0, +0.04 eV at −1 and +0.13 eV at −2. DD-RSH-CAM wasn't run in that cell, and its energies at those charges are given the same changes.", "As the Fermi level rises through the gap, the defect's charge goes from +3 to +2, then +1, then 0, then −2. (+3/+2) lies 0.07 eV above the valence-band top and 2.75 eV below the conduction-band bottom. (+2/+1) lies 0.79 eV above the valence-band top and 2.03 eV below the conduction-band bottom. (+1/0) lies 1.08 eV above the valence-band top and 1.74 eV below the conduction-band bottom. (0/−2) lies 2.38 eV above the valence-band top and 0.44 eV below the conduction-band bottom. It takes more than one electron at once, but there the charge −1 lies 0.08 eV higher, so near that a negative U isn't shown.", "Counting from the valence-band top, the study from r²SCAN+rVV10's energies, in HSE06's gap of 2.2 eV, has (+2/+1) at 0.12 eV; (+1/0) at 0.68 eV; (0/−1) at 1.82 eV; (−1/−2) at 1.85 eV. That puts (+2/+1) 2.11 eV, (+1/0) 1.55 eV, (0/−1) 0.41 eV and (−1/−2) 0.37 eV below HSE06's conduction-band bottom.", "At a charge of +3, with one unpaired electron and 75% of the atoms' spin on one S, it has 3 S at 2.05 Å, where Cd had 4 S at 2.53 Å. At a charge of +2, it has 3 S at 2.03 to 2.08 Å, where Cd had 4 S at 2.53 Å, and lies 0.3 Å off the site. At a charge of +1, with one unpaired electron and 64% of the atoms' spin on two S, it has 2 S at 2.04 Å, where Cd had 4 S at 2.53 Å, and lies 0.5 Å off the site. At a charge of 0, it has 2 S at 2.10 Å, where Cd had 4 S at 2.53 Å, and lies 0.9 Å off the site. At a charge of −2, it has 1 S at 2.08 Å and 1 Cd at 2.47 Å, where Cd had 4 S at 2.53 Å, and lies 1.8 Å off the site, and one S atom has moved 1.0 Å away from the defect's site.", "The defect's own relaxation in DD-RSH-CAM gained 0.08 eV at +3, 0.33 eV at +2, 0.07 eV at +1, 0.10 eV at 0, 0.03 eV at −1 and 0.02 eV at −2.", "At a charge of +1 the defect can capture an electron from the conduction-band bottom, which frees 1.74 eV. The atoms then move, by 13.2 amu^½ Å in mass-weighted distance, and give 0.58 eV to phonons, so the emission peaks at 1.16 eV. Of that relaxation, 0.13 eV is the correction for the cell's size, mostly for the ions' polarisation beyond it. The motion and its forces are only those within the cell. By the forces that set off that motion, the phonons' mean energy is 24 meV, and so the Huang–Rhys factor is 24. That makes the band 0.28 eV wide at half its height in the cold, and 0.42 eV at 300 K. The two states' parabolas cross 0.59 eV up, which is the classical barrier to capture without light. Any error in DD-RSH-CAM's gap passes into these energies. Stiff modes rule the phonons' mean energy, and far softer ones the atoms' motion, so that Huang–Rhys factor can't be trusted. This hybrid's light wasn't checked against measurement.", "That near the valence-band top, and at so high a charge, (+3/+2) may not lie in the gap at all, given the error of the correction for the cell's size.", "Places off the site weren't searched at a charge of +4, and so small an ion may lie lower at one. Only the nearest neighbours are listed, so longer bonds may be left out."]}, "run_times": {"this_property": ["Our DFT code, r²SCAN DFPT permittivity and Born charges with their ground state (4 atoms, 196 k-points, 600-point k-mesh for the density and further k-points of its own for the field's response): 41 s on 4 vCPUs (AMD EPYC).", "Our DFT code, RPA@r²SCAN dielectric matrix at one q-point with its ground state (4 atoms, 2×2×2 k-mesh, 899 empty bands, 150 eV screening cutoff): 7 s on 16 vCPUs (AMD EPYC).", "Our DFT code, DD-RSH-CAM single point (4 atoms, 144 k-points): 13 s on 16 vCPUs (AMD EPYC).", "Our DFT code, r²SCAN single point, 2 runs (4 atoms): 6 s (144 k-points) and 8 s (486 k-points) on 4 vCPUs (AMD EPYC).", "Our DFT code, r²SCAN single point with band energies, 3 runs (4 atoms): from 5 s (144 k-points, bands at 3 k-points) to 6 s (245 k-points, bands at 4 k-points) on 4 vCPUs (AMD EPYC), summing to 17 s.", "Our DFT code, HSE06 single point (4 atoms, 144 k-points): 10 s on 16 vCPUs (AMD EPYC).", "Our DFT code, r²SCAN DFPT Γ-point phonons, permittivity and Born charges with their ground state (4 atoms, 196 k-points, 600-point k-mesh for the density and further k-points of its own for the field's response): 61 s on 4 vCPUs (AMD EPYC).", "pydefect, finite-size charge corrections, 34 runs: 1 to 3 s each on 4 vCPUs, summing to 70 s.", "Its runs, timed or not, include those on the perfect crystal, and the semilocal search for the defect's structures."]}}